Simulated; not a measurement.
{"formula": "EuCuAs", "space_group": "P6_3/mmc", "property": "Bader charges", "method": {"name": "r²SCAN, with Bader's analysis of the density", "program": "our DFT code", "known_error": "In our tests on over 100 crystals, our DFT code's and VASP's mean charges of an element differed by 0.01 e in the median, and by about 0.3 e at most, in perchlorates, where our DFT code's match a calculation with all the electrons."}, "notes": ["A Bader charge is not an oxidation state: in a salt it's usually smaller, and in an alloy it also counts how the atoms share the space.", "Our own script averages the atoms' charges, and gives any maximum of the density on a bond between two like atoms of a non-metal or metalloid to those atoms.", "Electrons between the atoms, as in an electride, count as an atom's unless the density has a maximum there.", "The remaining notes are on the crystal's structure and ground state.", "r²SCAN puts Eu's filled 4f levels too high, which narrows the gap of a compound of divalent Eu or closes it, and its volume can be 5% too small.", "r²SCAN can choose the wrong magnetic order in a metal."], "values": {"mean_charges_e": {"Eu": 1.37, "Cu": -0.15, "As": -1.21}, "mean_basin_volumes_Å3": {"Eu": 19.8, "Cu": 16.8, "As": 26.5}}, "structure": {"cell": {"a": 4.184, "c": 8.326}, "sites": [["Eu", "2a", 0, 0, 0], ["Cu", "2c", "1/3", "2/3", 0.25], ["As", "2d", "1/3", "2/3", 0.75]], "relaxed_in": "r²SCAN", "starting_structure": "a calculated one from the Materials Project"}, "ground_state": {"method": "r²SCAN", "program": "our DFT code", "energy_above_hull_meV_per_atom": 0, "magnetic_order": "ferromagnetic"}, "run_times": {"this_property": ["Our DFT code, r²SCAN single point with Bader charges (6 atoms, 864 k-points, spin-polarised): 72 s on 4 vCPUs (AMD EPYC)."]}}